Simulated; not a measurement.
{"material": "R-3m Bi₄Se₃(0001) on C2/m TaTe₂(20-1)", "family": "joints between two conductors", "design": {"substrate": "TaTe2", "film": "Bi4Se3", "fit": 1}, "method": "One abrupt interface between two stoichiometric slabs in vacuum, at 0 K, with the film strained to the substrate. Each crystal was relaxed beforehand in r²SCAN+rVV10 in VASP. The learned potential PET-MAD ranked its faces and endings, and with D3 chose the arrangement, and but for a ferromagnet set the film's thinning and inner displacements and each slab's far face, which DFT holds as they are. r²SCAN+rVV10 in our DFT code (PAW, 480 eV, dipole correction) relaxed up to 6 Å on each side of the interface, and the same atoms of each slab alone, for up to three pairs of endings. The values are those of the pair with the highest work of separation less what its two cuts cost in the potential.", "check_against_measurements": {"summary": "The works were compared with published values for 30 pairs. The 6 pairs of solid elements, whose values rest on estimated surface energies, were 0.27 J/m² off (root mean square), but the 24 of a metal on a carbide, nitride or boride, mostly measured as liquid drops and then raised by 28% (the median by which the solid metals' calculated surface energies exceed their liquids' measured surface tensions), were 1.3 J/m² too high on average, and their differences hardly beat predicting none (1.15 against 1.26 J/m²). The work functions of 41 faces, nearly all of elements, were 0.31 eV off, and 0.11 eV too low on average. Works between other compounds, and the distance, are unchecked. About a fifth of the library was added after this comparison: most of its magnets, ordered alloys and semimetals, every crystal of over 24 atoms, and those with Pr, Nd or a noble gas.", "properties": {"work of separation": {"bar": "missed, with an error in a change of 1.18 J/m², against a bar of 0.45 and 1.44 for predicting no change", "least_change_taken_as_resolved": "1.45 J/m²"}, "contact potential": {"bar": "missed, with an error in a change of 0.41 eV, against a bar of 0.30 and 0.82 for predicting no change", "least_change_taken_as_resolved": "0.45 eV"}}}, "known_limit": "Where a line on other endings gives only their values, their warnings weren't printed. Such an ending may have a field, charge in its bands, next to no gap or rearranged atoms, as about half of those in a test of junctions did.", "warnings": ["Nothing tests whether the two crystals would react, or whether this interface could be grown. Other faces, endings or oxygen contents can give very different values."], "substrate": {"formula": "TaTe2", "space_group": "C2/m", "lattice_lengths_A": [14.91, 3.671, 9.456], "face": "(20-1)", "cells_in_the_ending": 1, "outer_planes_before_relaxing": "Te₂, Te at 0.6 Å, Ta₃ at 2.0 Å", "bare_work_function_eV": 4.97}, "film": {"formula": "Bi4Se3", "space_group": "R-3m", "lattice_lengths_A": [4.275, 4.275, 40.73], "face": "(0001)", "cells_in_the_ending": 1, "outer_planes_before_relaxing": "Bi, Bi at 1.7 Å", "bare_work_function_eV": 4.24}, "fit": "7 cells of Bi₄Se₃(0001) on 3 of TaTe₂(20-1), with [5-4-10] along [010], in 106.6 Å² and 103 atoms; the film is strained by −1.2% and −2.6% in the plane and +3.6% along its normal", "values": {"work_of_separation_J_per_m2": 0.37, "shortest_distance_across_A": 3.49, "contact_potential_eV": -0.72}, "standard_errors": {}, "definitions": {"work_of_separation_J_per_m2": "The energy to part the interface into two relaxed slabs, with the film still strained.", "shortest_distance_across_A": "The shortest distance between an atom of the substrate and one of the film.", "contact_potential_eV": "The film's work function less the substrate's, on the bare faces that join."}, "search": ["the learned potential PET-MAD, with D3's dispersion, relaxed 32 placings of 2 pairs of endings, and has a work of separation of 0.39 J/m² for this one", "TaTe₂ ends, before relaxing and in one cell of its face, in Te₂, Te at 0.6 Å, Ta₃ at 2.0 Å", "Bi₄Se₃ ends, before relaxing and in one cell of its face, in Bi, Bi at 1.7 Å"], "other_endings": ["in the same DFT with Bi₄Se₃ ending in Se, Bi at 1.5 Å, which ranks 0.10 J/m² behind: contact potential −0.23 eV and work of separation 0.28 J/m²"], "bonding": "shortest distance across 3.49 Å (Bi–Te, the film's atom first); contacts within 1.17 times their covalent radii and 0.7 Å of both atoms' shortest: none", "structure": {"cell_A": [[-11.013, 0.0, 0.0], [-5.506, -9.676, 0.0], [0.0, 0.0, 38.4]], "symbols": "Te Te Te Ta Ta Ta Te Te Te Te Te Te Ta Ta Ta Te Te Te Te Te Te Ta Ta Ta Te Te Te Te Te Te Ta Ta Ta Te Te Te Te Te Te Ta Ta Ta Te Te Te Te Te Te Ta Ta Ta Te Te Te Se Bi Se Bi Se Bi Bi Se Bi Se Bi Se Bi Bi Se Bi Se Bi Se Bi Bi Se Bi Se Bi Se Bi Bi Se Bi Se Bi Se Bi Bi Se Bi Se Bi Se Bi Bi Se Bi Se Bi Se Bi Bi", "substrate_atoms": 54, "positions_from_the_learned_potential_A": [[-9.18, -1.12, 6.62], [-11.02, -4.2, 6.66], [-9.19, -7.53, 7.12], [-11.02, -0.44, 8.53], [-9.19, -3.22, 8.58], [-11.02, -5.98, 8.64], [-11.02, -8.56, 10.02], [-11.02, -2.24, 10.5], [-9.18, -5.3, 10.56], [-9.08, -7.6, 13.38], [-9.24, -0.97, 13.39], [-10.95, -4.31, 13.82], [-10.83, -6.84, 15.31], [-7.61, -0.02, 15.37], [-9.18, -2.76, 15.39], [-9.12, -5.32, 16.87], [-10.98, -8.75, 17.13], [-10.96, -2.08, 17.35], [-5.51, -1.12, 6.62], [-7.35, -4.2, 6.66], [-5.52, -7.53, 7.12], [-7.35, -0.44, 8.53], [-5.52, -3.22, 8.58], [-7.35, -5.98, 8.64], [-7.35, -8.56, 10.02], [-7.35, -2.24, 10.5], [-5.51, -5.3, 10.56], [-5.52, -7.59, 13.35], [-5.48, -0.86, 13.62], [-7.37, -4.32, 13.87], [-7.26, -6.88, 15.35], [-8.82, -9.59, 15.38], [-5.66, -2.81, 15.4], [-5.51, -5.31, 16.93], [-7.27, -8.62, 17.42], [-7.38, -2.03, 17.36], [-1.84, -1.12, 6.62], [-3.68, -4.2, 6.66], [-12.86, -7.53, 7.12], [-3.68, -0.44, 8.53], [-1.84, -3.22, 8.58], [-3.68, -5.98, 8.64], [-14.69, -8.56, 10.02], [-3.68, -2.24, 10.5], [-12.86, -5.3, 10.56], [-12.85, -7.55, 13.51], [-1.79, -0.99, 13.35], [-3.67, -4.26, 13.96], [-14.83, -6.84, 15.31], [-5.56, -9.65, 15.37], [-1.65, -2.74, 15.36], [-12.81, -5.34, 16.7], [-14.74, -8.61, 17.32], [-3.6, -2.09, 17.17], [-4.84, -2.49, 31.78], [-4.06, -4.79, 30.27], [-14.3, -7.09, 28.34], [-12.74, -5.25, 26.48], [-4.11, -4.78, 24.94], [-14.36, -7.01, 22.15], [-4.95, -2.43, 20.47], [-9.56, -8.02, 31.78], [-3.27, -0.65, 30.27], [-2.5, -2.95, 28.34], [-0.94, -1.1, 26.48], [-3.3, -0.64, 24.93], [-2.57, -2.99, 22.22], [-9.61, -8.0, 20.45], [-0.91, -1.11, 31.78], [-11.14, -3.41, 30.27], [-10.37, -5.71, 28.34], [-8.81, -3.86, 26.48], [-11.18, -3.4, 24.94], [-10.49, -5.66, 22.11], [-1.04, -1.01, 20.56], [-5.62, -6.64, 31.78], [-15.86, -8.94, 30.27], [-9.58, -1.56, 28.34], [-13.53, -9.39, 26.48], [-15.89, -8.92, 24.93], [-9.61, -1.58, 22.22], [-5.74, -6.62, 20.36], [-13.49, -9.4, 31.78], [-7.2, -2.03, 30.27], [-6.44, -4.33, 28.34], [-4.88, -2.48, 26.48], [-7.24, -2.02, 24.93], [-6.56, -4.34, 22.15], [-13.52, -9.38, 20.51], [-12.7, -5.26, 31.78], [-11.92, -7.56, 30.27], [-5.65, -0.18, 28.34], [-9.6, -8.01, 26.48], [-11.97, -7.54, 24.94], [-5.64, -0.14, 22.29], [-12.83, -5.19, 20.28], [-8.77, -3.87, 31.78], [-7.99, -6.18, 30.27], [-7.22, -8.47, 28.34], [-5.66, -6.63, 26.48], [-8.05, -6.15, 24.94], [-7.27, -8.36, 22.3], [-8.9, -3.83, 20.33]], "relaxed_positions_A": [[-9.18, -1.12, 6.62], [-11.02, -4.2, 6.66], [-9.19, -7.53, 7.12], [-11.02, -0.44, 8.53], [-9.19, -3.22, 8.58], [-11.02, -5.98, 8.64], [-11.02, -8.56, 10.02], [-11.02, -2.24, 10.5], [-9.18, -5.3, 10.56], [-9.14, -7.73, 13.41], [-9.24, -1.13, 13.41], [-11.03, -4.44, 13.88], [-11.02, -7.01, 15.27], [-7.66, -0.1, 15.39], [-9.23, -2.91, 15.41], [-9.18, -5.47, 16.82], [-11.05, -8.85, 17.16], [-11.02, -2.21, 17.35], [-5.51, -1.12, 6.62], [-7.35, -4.2, 6.66], [-5.52, -7.53, 7.12], [-7.35, -0.44, 8.53], [-5.52, -3.22, 8.58], [-7.35, -5.98, 8.64], [-7.35, -8.56, 10.02], [-7.35, -2.24, 10.5], [-5.51, -5.3, 10.56], [-5.53, -7.73, 13.36], [-5.52, -1.02, 13.61], [-7.35, -4.43, 13.94], [-7.3, -7.01, 15.33], [-8.89, -9.78, 15.39], [-5.51, -2.88, 15.46], [-5.51, -5.45, 16.85], [-7.32, -8.72, 17.4], [-7.4, -2.18, 17.34], [-1.84, -1.12, 6.62], [-3.68, -4.2, 6.66], [-12.86, -7.53, 7.12], [-3.68, -0.44, 8.53], [-1.84, -3.22, 8.58], [-3.68, -5.98, 8.64], [-14.69, -8.56, 10.02], [-3.68, -2.24, 10.5], [-12.86, -5.3, 10.56], [-12.9, -7.73, 13.4], [-1.81, -1.13, 13.38], [-3.7, -4.43, 13.94], [-14.77, -7.01, 15.3], [-5.57, -9.78, 15.38], [-1.79, -2.87, 15.4], [-12.85, -5.45, 16.73], [-14.78, -8.73, 17.35], [-3.62, -2.18, 17.33], [-4.87, -2.51, 31.76], [-4.09, -4.81, 30.25], [-14.33, -7.11, 28.32], [-12.77, -5.26, 26.46], [-4.13, -4.8, 24.9], [-14.41, -7.04, 22.1], [-5.02, -2.44, 20.57], [-9.59, -8.04, 31.76], [-3.3, -0.66, 30.25], [-2.53, -2.96, 28.32], [-0.97, -1.12, 26.46], [-3.33, -0.66, 24.89], [-2.59, -2.98, 22.22], [-9.65, -8.02, 20.49], [-0.93, -1.13, 31.76], [-11.17, -3.43, 30.25], [-10.4, -5.73, 28.32], [-8.84, -3.88, 26.46], [-11.21, -3.42, 24.9], [-10.52, -5.67, 22.14], [-1.07, -1.03, 20.54], [-5.65, -6.66, 31.76], [-15.89, -8.96, 30.25], [-9.61, -1.58, 28.32], [-13.56, -9.41, 26.46], [-15.92, -8.94, 24.9], [-9.66, -1.59, 22.2], [-5.79, -6.61, 20.35], [-13.52, -9.42, 31.76], [-7.23, -2.05, 30.25], [-6.47, -4.34, 28.32], [-4.91, -2.5, 26.46], [-7.27, -2.04, 24.89], [-6.6, -4.38, 22.2], [-13.51, -9.42, 20.53], [-12.73, -5.27, 31.76], [-11.95, -7.57, 30.25], [-5.68, -0.2, 28.32], [-9.63, -8.03, 26.46], [-12.0, -7.56, 24.9], [-5.68, -0.13, 22.36], [-12.85, -5.2, 20.31], [-8.8, -3.89, 31.76], [-8.02, -6.19, 30.25], [-7.25, -8.49, 28.32], [-5.69, -6.65, 26.46], [-8.07, -6.18, 24.9], [-7.28, -8.38, 22.28], [-8.92, -3.87, 20.38]], "largest_force_eV_per_A": 0.065}, "run_times": ["structure search with the learned potential PET-MAD and D3 (103 atoms): 148 s on 16 vCPUs (AMD EPYC).", "r²SCAN+rVV10 relaxation of a slab in our DFT code, 5 runs (49 to 103 atoms): 45 to 384 s each on 16 vCPUs (Intel Xeon).", "r²SCAN+rVV10 single point of a slab in our DFT code, 5 runs (49 to 103 atoms): 36 to 281 s each on 16 vCPUs (AMD EPYC, Intel Xeon)."]}